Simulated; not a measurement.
{"formula": "Cu3AsO4", "space_group": "I-42m", "property": "electronic permittivity and Born charges", "method": {"name": "HSE06 perturbation theory, with the ions held, on the structure from r²SCAN", "program": "dft", "known_error": "In our tests of HSE06 on 19 crystals without moments, the electronic permittivity was typically 2% from the measured one, and at worst 35% too low."}, "notes": ["HSE06, or a U, can also open a gap in a crystal that is really a metal, and an insulator's response then doesn't apply to it.", "The structure's stability wasn't tested in HSE06.", "The remaining notes are on the crystal's structure and ground state.", "r²SCAN binds monovalent Cu in oxides too weakly against divalent Cu and the metal, by about 0.1 eV for each Cu atom in our test against measurement. So it makes Cu₂O unstable against CuO and Cu, though the real one is stable.", "r²SCAN puts Cu's and Ag's filled d levels too high, so such a compound's gap is typically 0.8 to 1.5 eV too narrow, and can close."], "caution": "Some of these results are doubtful; see the notes after them.", "structure": {"cell": {"a": 4.576, "c": 9.147}, "sites": [["Cu", "2a", 0, 0, 0], ["Cu", "4d", 0, 0.5, 0.25], ["As", "2b", 0, 0, 0.5], ["O", "8i", 0.2169, 0.2169, 0.3911]], "relaxed_in": "r²SCAN", "starting_structure": "a calculated one from the Open Quantum Materials Database"}, "values": {"electronic_permittivity": null, "refractive_index": null, "principal_refractive_indices": null, "birefringence": null, "reflectance_below_the_gap": null, "electronic_polarisability_Å3_per_formula_unit": null, "electronic_permittivity_tensor": null, "born_charges_e": null}, "ground_state": {"method": "r²SCAN", "program": "dft", "energy_above_hull_meV_per_atom": 157, "magnetic_order": "none"}, "notes_on_the_results": {"notes": ["The numbers that follow are only as calculated, and are too unsure to count as results. The response to a field didn't converge with the k-points of our usual mesh, and no finer one was run.", "Electronic permittivity ε∞, with the ions held: 4.89 in the plane of a and b and 4.71 along c, with a mean of 4.83. Well below the gap and above the vibrations, the mean gives a refractive index of 2.198, and the birefringence is 0.041, with the lower index for a field along c.", "Born charges in e, as means over directions: Cu1 +1.24 (principal values +0.79, +1.47 and +1.47), Cu2 +1.30, As +3.30, O −1.79 (principal values −2.40, −1.58 and −1.38).", "The crystal has no gap in r²SCAN, and a separate run found one of 0.43 eV in HSE06.", "Where the gap without exact exchange is narrow or closed, as it is here, HSE06's electronic permittivity can be far off."]}, "run_times": {"this_property": ["HSE06 single point (8 atoms, 75 k-points): 11 s on 16 vCPUs (AMD EPYC).", "HSE06 DFPT permittivity and Born charges with their ground state (8 atoms, 75 k-points): 8.4 min on 16 vCPUs (AMD EPYC).", "Together these used 2.3 vCPU-hours."]}}